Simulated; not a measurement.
{"formula": "FrNpF6", "space_group": "R-3", "property": "refractive index and optical absorption", "method": {"name": "r²SCAN by independent particles, moved to HSE06's gap, without excitons, local fields, phonons or spin–orbit coupling", "program": "dft", "known_error": "We have no test on magnets, and in our tests on 54 other crystals with direct gaps over 1.2 eV, it missed the refractive index measured below the gap by 3% on average."}, "notes": ["Spin–orbit coupling, which is left out, splits a partly filled f shell, and may change the gap and this spectrum markedly.", "The onsets share the error of HSE06's gap. We have no test on such magnets, and in our tests on four magnetic dioxides of actinides HSE06 missed the measured gap by 0.3 eV on average.", "Coordinates of k are in the reciprocal axes of the conventional cell.", "The remaining notes are on the crystal's structure and ground state.", "Nearly all the compounds of Fr from which the hull is built are copies of like elements' compounds, so a missing competing phase is likelier than usual.", "A partly filled 5f shell has several states in r²SCAN, and a calculation can end in one that is up to 0.1 eV per atom above the lowest, with another gap and another ranking of the magnetic orders.", "The ground state's moments on neptunium are the spins alone, without the orbital moments that spin–orbit coupling brings. The real moments on neptunium, and their order, may be quite different, or they may vanish.", "r²SCAN puts the filled 5f levels of neptunium too high and the empty ones too low, so the real gap may be much wider than r²SCAN's, as it was by 1.5 to 2 eV in our tests of three dioxides.", "r²SCAN can choose the wrong magnetic order, or give one to a crystal that really has none."], "caution": "Some of these results are doubtful; see the notes after them.", "values": {"refractive_index_at_long_wavelengths": 1.55, "electronic_permittivity": 2.39, "refractive_index_at_589_nm": 1.56, "refractive_index_at_589_nm_by_polarisation": {"across c": 1.55, "along c": 1.57}, "birefringence_at_long_wavelengths": 0.017, "birefringence_at_589_nm": 0.017, "abbe_number": 58, "onset_of_direct_absorption_at_1_per_μm_eV": 6.45, "onset_above_band_gap_eV": 2.89, "onset_of_direct_absorption_at_10_per_μm_eV": 6.67, "direct_absorption_at_589_nm_per_μm": 0, "efficiency_of_an_ideal_solar_cell_0.5_μm_thick_by_direct_absorption_percent": 0.0}, "structure": {"cell": {"a": 8.112, "c": 8.452}, "sites": [["Fr", "3a", 0, 0, 0], ["Np", "3b", 0, 0, 0.5], ["F", "18f", 0.045, 0.2205, 0.6498]], "relaxed_in": "r²SCAN", "starting_structure": "a guess, made by putting other elements into another crystal's structure, with its cell estimated from like compounds, by learned potentials and a fit to DFT's volumes"}, "ground_state": {"method": "r²SCAN", "program": "dft", "energy_above_hull_meV_per_atom": 0, "magnetic_order": "ferromagnetic", "kind_of_order_is_decided_in_this_method": false}, "notes_on_the_results": {"notes": ["Every transition is moved up by 2.21 eV, which makes the least direct gap 3.58 eV, as in HSE06. That is also its band gap, to within 0.02 eV. The spectrum's run in the DFT code moved the transitions up by 2.46 eV, and our own script moved them from there to HSE06's direct gap, keeping their dipoles and finding the change in ε₁ by the Kramers–Kronig relation.", "The transition across r²SCAN's least direct gap, at the zone-boundary point k = (0.5, 0, 0.5), is forbidden or nearly so: its Kane energy 2|p|²/m is under 0.01 eV. No transition at that point up to 3.0 eV higher has a mean Kane energy of 1 eV.", "Direct absorption that is under 1 per μm, but can still matter in a thick piece, begins at the least direct gap of 3.58 eV.", "Some polarisation reaches 1 per μm at 6.36 eV, and at 6.48 eV all of them do, a spread of 0.12 eV. By axis, it is first reached at 6.36 eV across c and 6.48 eV along c. In between, the strongest absorption falls back to 1.0 per μm, at 6.44 eV.", "Up to 11 eV, the mean ε₂, smoothed by 0.1 eV, has peaks of 1.2 at 6.8 eV, 1.6 at 7.3 eV, 2.3 at 8.3 eV and 2.6 at 9.5 eV.", "The mean indices, the absorption, its onsets and the efficiency are from n and k averaged over the three principal polarisations, whose permittivities are the eigenvalues of the complex tensor. The electronic permittivity is the mean of those eigenvalues in the static limit, and so needn't be the mean index squared.", "The shift exceeds the gap that it corrects, so the strength of the absorption near the edge is uncertain. Where that absorption is strong, the index is uncertain too, even at long wavelengths. In a magnet one shift for all transitions is crude, and those within an ion's own shell, which colour many such crystals, are missing. With Np, spin–orbit coupling could lower the edge by anything from almost nothing to about 1.2 eV, and no value from this spectrum is corrected for that. If p, d or f levels of Np form a band edge, spin–orbit coupling mixes them, which can brighten a weak or forbidden transition, though not one that parity forbids, and can shrink the spread between polarisations. r²SCAN misplaces the f levels of Np, so the transitions from or to them are unreliable.", "The remaining notes are on the crystal's structure and ground state.", "The magnetic order is undecided, since the states that were compared may fill their orbitals differently."]}, "run_times": {"this_property": ["HSE06 single point with band energies, 3 runs (8 atoms, 54 k-points, spin-polarised): from 5.1 min (bands at 2 k-points) to 8.9 min (bands at 4 k-points) on 16 vCPUs (Intel Xeon), summing to 20 min.", "PBEsol+U single point, 7 runs (8 atoms, 3×3×3 k-mesh, spin-polarised): 3 to 55 s each on 4 vCPUs, summing to 2.2 min.", "PBEsol+U single point, 7 runs (8 atoms, 3×3×3 k-mesh, spin-polarised): 5 s to 3.7 min each on 16 vCPUs (Intel Xeon), summing to 16 min.", "PBEsol+U search for the lowest filling of the orbitals, 2 runs (8 atoms, 3×3×3 k-mesh, spin-polarised, light settings): 57 to 96 s each on 4 vCPUs.", "HSE06 single point with band energies, with its SCF unconverged, 4 runs (8 atoms, 54 k-points, bands at 2 k-points, spin-polarised): 46 s to 2.6 min each on 16 vCPUs (Intel Xeon), summing to 5.2 min.", "r²SCAN single point with independent-particle optics, 2 runs (8 atoms, 250 k-points, spin-polarised): 39 s (1 k-point for the optics, 24 empty bands) and 11 min (44 empty bands, k·p interpolation between the k-points) on 4 vCPUs (AMD EPYC).", "Together these used 12 vCPU-hours.", "Of these, the runs added for an absorption spectrum (methods run: r²SCAN) used 46 vCPU-minutes.", "A calculation may also rest on runs that weren't added for it."]}}